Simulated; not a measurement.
{"formula": "NaTl2RhF6", "space_group": "Fm-3m", "property": "orbital make-up of the electronic states", "method": {"name": "r²SCAN, with Löwdin's projections of the states", "program": "our DFT code", "known_error": "In our tests on 61 crystals, our DFT code and VASP agreed within 0.05 eV on a centre and 1 point on a share nine times in ten, but another choice of orbitals often changes a share by 10 to 60% of itself, and typically moves a centre by 0.1 eV, or by 0.3 for an early metal's d and 0.7 for a metal's p."}, "notes": ["Our DFT code projects the states on free atoms' orbitals, made orthogonal by Löwdin's method, and our own script averages over energy, so counts and shares are approximate.", "A shell's centre is the mean energy of the middle 80% of its filled states, over all its element's atoms, and its marks are the means around their 10% and 90% points. Its count includes its share of the bonds, so a formally empty shell has one too.", "What a shell has below the lowest energy that is counted, as in the 2s bands of N, O and F, is left out, so its count can be short.", "Energies are from the valence-band top, and states are counted down to −12 eV, or −17 for Tl 6s. A shell may have gaps between its marks, so its centre is a mean and needn't be a level. Weight in a distant band can pull a mark far out, and the centre too.", "The shares of the highest filled and the lowest empty state are means over any states that are degenerate with them. Those within 0.3 eV can differ, since a flatter band nearby can outweigh that state.", "The rest of the states lies in shells that aren't named, such as most elements' outer s, or in no orbital, as between the atoms. Most metals' empty p shells aren't projected on, so their neighbours' counts and shares take in part of that weight.", "These states are calculated without spin–orbit coupling, which would split Tl 6p.", "The remaining notes are on the crystal's structure and ground state.", "In our tests on compounds of Rh, Ir, Pd, Pt or Au with oxygen or a halogen, the gap in r²SCAN was typically 30 to 50% narrower than HSE06's, which may itself be too wide.", "With spin–orbit coupling a gap in r²SCAN is usually too narrow, so it needn't be nearer the real one than the gap without."], "values": {"filled_shells": {"Tl 6s": {"electrons_per_atom": 1.9, "centre_eV": -2.94, "lower_mark_eV": -5.7, "upper_mark_eV": -1.6}, "Tl 6p": {"electrons_per_atom": 0.4, "centre_eV": -4.23, "lower_mark_eV": -5.7, "upper_mark_eV": -1.5}, "Rh 4d": {"electrons_per_atom": 7.1, "centre_eV": -1.83, "lower_mark_eV": -5.8, "upper_mark_eV": 0.0}, "F 2p": {"electrons_per_atom": 5.6, "centre_eV": -4.1, "lower_mark_eV": -5.7, "upper_mark_eV": -2.4}}, "shares_within_0.3_eV_of_the_valence_band_top_percent": {"Rh 4d": 72, "F 2p": 25, "Tl 6s": 1, "Tl 6p": 1, "the rest": 1}, "shares_within_0.3_eV_of_the_conduction_band_bottom_percent": {"Rh 4d": 62, "F 2p": 21, "Tl 6p": 7, "the rest": 9}, "shares_of_the_highest_filled_state_percent": {"Rh 4d": 66, "F 2p": 30, "Tl 6s": 3, "the rest": 1}, "shares_of_the_lowest_empty_state_percent": {"Rh 4d": 58, "F 2p": 15, "Tl 6p": 14, "the rest": 13}}, "structure": {"cell": {"a": 8.484}, "sites": [["Na", "4a", 0, 0, 0], ["Tl", "8c", 0.25, 0.25, 0.25], ["Rh", "4b", 0.5, 0.5, 0.5], ["F", "24e", 0.2657, 0, 0]], "relaxed_in": "r²SCAN", "starting_structure": "a measured one from the Crystallography Open Database"}, "ground_state": {"method": "r²SCAN", "program": "our DFT code", "energy_above_hull_meV_per_atom": 0, "magnetic_order": "none"}, "run_times": {"this_property": ["Our DFT code, r²SCAN single point with density of states (10 atoms, 5×5×5 k-mesh, 12×12×12 k-mesh for the density of states): 7 s on 16 vCPUs (AMD EPYC)."]}}